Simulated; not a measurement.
{"formula": "CaNiGe2O6", "space_group": "C2/c", "property": "band gap and magnetic moments under pressure", "method": {"name": "r²SCAN+U (U = 2.4 eV on Ni), from cells of slightly less and more volume with the shape and atoms relaxed, at 0 K", "program": "dft", "known_error": "In our tests of r²SCAN on nine mostly stiff crystals without moments, the gap's dE/d ln V was on average 1.0 eV from the measured one and its dE/dP 7 meV per GPa, though a soft crystal's error per GPa can be many times that, and those tests say nothing of a magnet's slopes."}, "notes": ["The remaining notes are on the crystal's structure and ground state.", "In our tests on oxides of divalent Mn or Ni, the gap in r²SCAN with a U was mostly too narrow, by up to 1.8 eV.", "r²SCAN+U can choose the wrong magnetic order, or give one to a crystal that really has none."], "caution": "Some of these results are doubtful; see the notes after them.", "values": {"gap_slope_with_pressure_meV_per_GPa": 7.3, "gap_slope_with_log_volume_eV": -0.81, "least_direct_gap_slope_with_log_volume_eV": -0.77, "log_moment_slope_with_log_volume": 0.01, "hydrostatic_bulk_modulus_GPa": 111}, "structure": {"cell": {"a": 10.123, "b": 8.917, "c": 5.414, "beta": 105.36}, "sites": [["Ca", "4e", 0, 0.1973, 0.25], ["Ni", "4e", 0, 0.5877, 0.25], ["Ge", "8f", 0.2152, 0.0987, 0.7763], ["O", "8f", 0.108, 0.4098, 0.1328], ["O", "8f", 0.1371, 0.2645, 0.6587], ["O", "8f", 0.1402, 0.0299, 0.0183]], "relaxed_in": "r²SCAN+U (U = 2.4 eV on Ni)", "starting_structure": "a calculated one from the Materials Project"}, "ground_state": {"method": "r²SCAN+U", "program": "dft", "energy_above_hull_meV_per_atom": 6, "band_gap_eV": 3.31, "magnetic_order": "antiferromagnetic"}, "notes_on_the_results": {"notes": ["With 2% less and more volume (steps of 0.02 in ln V), and the shape and atoms relaxed, in the same magnetic order, the pressure changes by +2.32 and −2.12 GPa, which is a bulk modulus of 111 GPa. Each 1% of volume changes a by 0.27%, b by 0.47% and c by 0.32%, and the angles too.", "The r²SCAN+U gap changes by +16 meV when squeezed and by −16 meV when stretched, so dE/d ln V is −0.81 eV and dE/dP is 7.3 meV per GPa.", "The least direct gap changes by +15 meV when squeezed and by −15 meV when stretched, so its dE/d ln V is −0.77 eV and its dE/dP is 6.9 meV per GPa.", "The integral of the spin density's size, which is 0.20 μB per atom, changes by −0.01% when squeezed and by +0.01% when stretched, so d ln m/d ln V is 0.01.", "A slope of under 1 eV in the volume is within the method's error, so even its sign is unsure."]}, "run_times": {"this_property": ["r²SCAN+U relaxation in a fixed cell, 7 runs (40 atoms, 84 k-points, spin-polarised): from 49 s (4 steps) to 82 s (5 steps) on 16 vCPUs (AMD EPYC), summing to 7.3 min.", "r²SCAN+U single point with band energies, 3 runs (40 atoms, 84 k-points, bands at 56 k-points, spin-polarised): 50 to 70 s each on 16 vCPUs (AMD EPYC), summing to 3.0 min.", "Together these used 2.8 vCPU-hours."]}}